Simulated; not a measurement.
{"formula": "Sc3Te", "space_group": "Cmcm", "property": "magnetic ground state among collinear orders", "method": {"name": "r²SCAN", "program": "dft", "known_error": "On metals with no moment on V to Ni or in an f shell in our tests, it told rightly whether a magnet has a net moment or is an antiferromagnet in 4 of 7, gave moments to 7 of 18 that have no magnetic order, and made weak magnets' moments several times too large. Its competing phases and elements may have used one too. Put on one zero, their energies agreed within 0.13 meV per atom in nine of ten, but about one magnetic run in fifty ended in another state."}, "notes": ["The moments are spins alone, and a site's is that within a sphere whose radius is about 0.4 of its atom's shortest bond.", "A label such as Sc1 counts that element's sites, in the structure's order.", "The values with spin–orbit coupling rest on a further run, with no atom moved and the spins started along c. All the others leave it out.", "The polarisation is averaged over about 0.1 eV."], "caution": "Some of these results are doubtful; see the notes after them.", "structure": {"cell": {"a": 3.765, "b": 11.273, "c": 8.951}, "sites": [["Sc", "4c", 0, 0.055, 0.25], ["Sc", "8f", 0, 0.3661, 0.0369], ["Te", "4c", 0, 0.7651, 0.25]], "relaxed_in": "r²SCAN", "starting_structure": "a calculated one from the Alexandria database"}, "values": {"magnetic_order": "ferromagnetic", "kind_of_order_is_decided_in_this_method": false, "net_moment_μB_per_formula_unit": 1.0, "magnetisation_T": 0.12, "site_moments_μB": {"Sc1": 0.21, "Sc2": 0.2}, "spin_polarisation_at_fermi_level_percent": 12, "with_spin_orbit": {"sizes_of_spin_moments_μB": {"Sc": 0.22}, "net_spin_moment_μB_per_formula_unit": 1.12}, "without_it_on_the_same_k_points": {"sizes_of_spin_moments_μB": {"Sc": 0.22}, "net_spin_moment_μB_per_formula_unit": 1.12}, "list_of_orders": [{"order": "parallel spins", "energy_meV_per_magnetic_atom": 0}, {"order": "spins opposed in none of the Sc1–Sc1 pairs at 3.76 Å, all at 4.64 Å and none at 5.94 Å (0.2 μB on only 1/3 of the Sc)", "energy_meV_per_magnetic_atom": 1.4}, {"order": "spins opposed in none of the Sc1–Sc1 pairs at 3.76 Å, all at 4.64 Å and all at 5.94 Å (0.2 μB on only 1/3 of the Sc)", "energy_meV_per_magnetic_atom": 2.2}]}, "ground_state": {"method": "r²SCAN", "program": "dft", "energy_above_hull_meV_per_atom": 20}, "notes_on_the_results": {"notes": ["By their coarse meshes of k-points, the list's energies can be several meV off.", "The magnetic order is undecided, since the lowest states are too close to rank with confidence. One of them has opposed spins and no net moment, and the values are for another. The pairs that Te bridges at over 140° are Sc–Te–Sc at 5.94 Å (142°). DFT often gives a metal weak moments that the real one lacks, so this one's may not be real.", "This is the lowest state found from 23 collinear starts. The list's distances and energies, per Sc, are from rougher runs with fewer k-points, on the structure relaxed from parallel spins. With the two compared states relaxed and with the full k-points, the best other state lies 1.6 meV per Sc higher. The list leaves out further states, from +3.2 up."]}}